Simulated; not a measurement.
{"compound": "Sc(C12H24N3)3", "formula": "C36H72N9Sc", "g_per_mol": 676.0, "ligands_with_charges_guessed_from_their_bond_lengths": {"C12H24N3": "CC(C)N=C([N-]C(C)C)N1CCCCC1, bound by 2 N in the start"}, "crystal": "This packing is hypothetical. The start is the measured structure of Ce(C12H24N3)3 (at 100 K, Qiao et al., 2018, doi:10.1021/jacs.7b13339; COD 4131936), with its Ce replaced by Sc. A real crystal of the compound, if there is one, may pack or join in another way, which would probably make it less volatile. As it's used here, it's in P-1 and is made of molecules, with 2 C36H72N9Sc in a primitive cell.", "method": "Plane-wave PAW DFT in VASP 6.6.1, at 520 eV, without spin–orbit coupling. rev-vdW-DF2 relaxed the crystal, with its cell and in its starting symmetry unless a mode at Γ proved clearly unstable, and the free molecule. r²SCAN-D4, r²SCAN+rVV10 and, in all but the dearest crystals, PBE0-D4 are single points on those structures. The compound is taken to stay this crystal and to evaporate whole: melting, other crystal forms, the loss of a ligand and decomposition weren't calculated, so a value doesn't show that it can be sublimed. Each molecule is in a cube that keeps it over 9 Å from its images, with a dipole correction. The crystal's k-mesh is 2×2×1 for its energies, in a primitive cell of 10.1×11.5×17.4 Å, and repeats over at least 10.5 Å for its relaxation. PBE0's exact exchange is cut off at 7 Å in both phases. No larger or smaller molecule was tried in the vapour. Its vibrations weren't calculated, so it has no vapour pressure, and the crystal's stability is untested.", "known_errors": ["In a check against measurements, rev-vdW-DF2 met our marks for enthalpies and temperatures, but missed our mark for changes between like compounds. They're mostly halides, carbonyls, cyclopentadienyls and β-diketonates, with no amide or alkoxide. Some vibrations, single points and gases' shapes were redone after its first scores.", "On 69 measured crystals the enthalpy's mean error was 13% in rev-vdW-DF2, 13% in r²SCAN-D4, 19% in r²SCAN+rVV10 and 11% in PBE0-D4, with biases of +8%, +3%, +17% and +3%. Part of that is the measurements', as two of one compound differ by 13% on average, in the 39 that have several. In rev-vdW-DF2 the change between 92 like pairs was off by 14 kJ/mol (81% of its mean size), with the right sign in 40 of the 53 changes of 10 kJ/mol or more.", "On 29, the kelvins at which a measured pressure is reached were off by 8%, 12%, 8% and 12%, in that order of methods, and the pressures by a mean 1.0, 1.6, 1.0 and 1.7 powers of ten. For the 16 metal-organics, hypothetical packings included, log10 of the calculated pressure over the measured one averaged +1.2, +1.9, +0.1 and +2.4, and 9 M(acac)3's entropies of sublimation were 12 to 20% too high, which r²SCAN+rVV10's high enthalpies offset.", "Hypothetical packings were off by 24% in 25 enthalpies and 15% in 6 temperatures, in rev-vdW-DF2. The worst temperature, ZrBr4's, was off by -44%.", "A second DFT program, our DFT code, repeated 44 early crystals' static energies on the same structures. It differed by a mean 1.5% in r²SCAN+rVV10, but was always lower in rev-vdW-DF2: by 4 to 7% for compounds with carbon, and by up to 18% for halides.", "In small crystals, 680 eV (six tested) or finer grids (five) moved the static energies by 0.6% at most. Another 3 Å on the least vacuum and the mesh's least repeat (eleven) moved them by up to 0.3%, or 2% in SbI3. A larger cell for the vibrations moved six crystals' entropies by up to 1.6%, and their lowest optical modes by up to 7%, but in 39 whose first cell had forces of over 0.04 eV/Å it moved the entropy by up to 6%, and in 17 of those a low mode by 10 to 58%. ", "For a random 30 early molecules of over 35 atoms, a longer search of the gas's shapes, from another seed, gained at most 0.6 kJ/mol (0.3% of the static energy). "], "spin": {"net_unpaired_electrons": "0", "about": "No other spin of the crystal's own molecule was calculated."}, "sublimation": [{"change": "Sc(C12H24N3)3, crystal → Sc(C12H24N3)3, gas", "static_energy_kJ_per_mol": {"rev-vdW-DF2": 178.4, "r²SCAN-D4": 151.7, "r²SCAN+rVV10": 183.7, "PBE0-D4": 141.4, "range": "42.3 kJ/mol, 26% of their mean size"}, "enthalpy_at_298_K_kJ_per_mol_guessed_as_2RT_less": {"rev-vdW-DF2": 173.4, "r²SCAN-D4": 146.7, "r²SCAN+rVV10": 178.7, "PBE0-D4": 136.4, "range": "42.3 kJ/mol, 27% of their mean size"}}], "parts_of_the_first_static_energy_kJ_per_mol": {"parting_the_rigid_molecules_in_rev-vdW-DF2": 190.6, "their_relaxing_in_the_gas_in_rev-vdW-DF2": -12.2, "the_D4_term_of_r²SCAN-D4": 119.6, "the_D4_term_of_PBE0-D4": 179.9}, "in_rev-vdW-DF2": {"mean_bonds_Å": {"relaxed_crystal": {"Sc–N": 2.233}, "gas": {"Sc–N": 2.227}}, "crystal": {"density_g_per_cm3": 1.125, "short_contacts_between_molecules_Å": {"H···H": 2.11, "C···H": 2.69, "C···C": 3.5}, "space_group": "P-1", "hall_symbol": "-P 1", "cell_Å_and_degrees": [10.086, 11.534, 17.41, 81.076, 86.137, 88.817], "fractional_sites": "Sc 0.3503 0.2675 0.2828; N 0.5854 0.0322 0.1850; N 0.2228 0.5526 0.1377; N 0.2481 0.2450 0.5128; N 0.3819 0.0845 0.2548; N 0.5421 0.2214 0.2228; N 0.2221 0.3427 0.1857; N 0.3424 0.4612 0.2455; N 0.1992 0.2325 0.3811; N 0.4111 0.2666 0.4034; C 0.2220 0.9257 0.2482; C 0.3203 0.9452 0.3737; C 0.6057 0.3889 0.1230; C 0.7669 0.3050 0.2192; C 0.1208 0.1843 0.1333; C 0.2819 0.3176 0.0481; C 0.3106 0.5681 0.3576; C 0.5112 0.6055 0.2647; C 0.0052 0.3584 0.3460; C 0.9864 0.1379 0.3769; C 0.6039 0.1342 0.4261; C 0.6173 0.3469 0.4401; C 0.5315 0.9535 0.1373; C 0.7140 0.9958 0.2149; C 0.0902 0.5676 0.1095; C 0.3246 0.6233 0.0891; C 0.1702 0.1502 0.5586; C 0.3020 0.3260 0.5588; C 0.6298 0.9418 0.0679; C 0.8179 0.9804 0.1490; C 0.0478 0.6968 0.1024; C 0.2881 0.7536 0.0771; C 0.0569 0.1960 0.6093; C 0.1885 0.3813 0.6042; C 0.7657 0.8996 0.0961; C 0.1480 0.7741 0.0485; C 0.1069 0.2860 0.6566; C 0.3453 0.9627 0.2849; C 0.6525 0.2756 0.1722; C 0.1735 0.3092 0.1149; C 0.3635 0.5730 0.2724; C 0.0560 0.2464 0.3949; C 0.5264 0.2403 0.4499; C 0.5036 0.1109 0.2213; C 0.2615 0.4526 0.1884; C 0.2862 0.2468 0.4340; H 0.1357 0.9799 0.2631; H 0.1989 0.8329 0.2703; H 0.2358 0.9364 0.1843; H 0.4122 0.9576 0.4018; H 0.2841 0.8557 0.3957; H 0.2459 0.0093 0.3908; H 0.5344 0.3711 0.0814; H 0.6908 0.4367 0.0904; H 0.5560 0.4457 0.1616; H 0.7344 0.3724 0.2551; H 0.8522 0.3401 0.1800; H 0.8020 0.2283 0.2585; H 0.2018 0.1237 0.1523; H 0.0802 0.1578 0.0814; H 0.0414 0.1768 0.1804; H 0.3231 0.4065 0.0338; H 0.2421 0.2947 0.9949; H 0.3639 0.2559 0.0649; H 0.2022 0.5554 0.3637; H 0.3324 0.6503 0.3792; H 0.3575 0.4943 0.3943; H 0.5693 0.5360 0.2987; H 0.5254 0.6883 0.2873; H 0.5526 0.6167 0.2038; H 0.0514 0.4361 0.3621; H 0.0304 0.3569 0.2836; H 0.8967 0.3671 0.3558; H 0.8777 0.1460 0.3858; H 0.0113 0.1267 0.3158; H 0.0193 0.0579 0.4143; H 0.5429 0.0547 0.4385; H 0.6941 0.1174 0.4586; H 0.6324 0.1504 0.3631; H 0.6506 0.3707 0.3782; H 0.7060 0.3283 0.4740; H 0.5649 0.4235 0.4590; H 0.4353 0.9895 0.1178; H 0.5132 0.8641 0.1707; H 0.7024 0.9105 0.2548; H 0.7454 0.0604 0.2500; H 0.0211 0.5124 0.1507; H 0.0858 0.5400 0.0510; H 0.3366 0.5936 0.0314; H 0.4202 0.6074 0.1159; H 0.2373 0.0937 0.5972; H 0.1330 0.0947 0.5189; H 0.3588 0.3936 0.5193; H 0.3713 0.2799 0.6009; H 0.5903 0.8799 0.0329; H 0.6397 0.0279 0.0302; H 0.9109 0.9447 0.1739; H 0.8411 0.0673 0.1147; H 0.0405 0.7235 0.1609; H 0.9481 0.7066 0.0797; H 0.3624 0.8011 0.0348; H 0.2937 0.7876 0.1326; H 0.0106 0.1212 0.6482; H 0.9791 0.2375 0.5720; H 0.1247 0.4338 0.5623; H 0.2298 0.4420 0.6393; H 0.8374 0.8940 0.0460; H 0.7557 0.8096 0.1291; H 0.1193 0.8678 0.0446; H 0.1467 0.7519 0.9888; H 0.1704 0.2411 0.7019; H 0.0225 0.3252 0.6877; H 0.4286 0.9034 0.2717; H 0.6898 0.2141 0.1325; H 0.0897 0.3664 0.0943; H 0.3078 0.6431 0.2369; H 0.0314 0.2547 0.4566; H 0.4937 0.2172 0.5122"}, "gas": {"Sc(C12H24N3)3": {"search": "The learned potential OrbMol-v2 relaxed 40 shaken starts, with any groups turned, and no other isomer tried. DFT relaxed the shape that it has in the crystal's start, and the potential's lowest. The first ended lower, by 0.6 kJ/mol.", "ligand_atoms_at_bonding_distance": "Sc has 6 N", "dipole_D": 0.12, "structure_Å": "Sc -0.019 -0.060 -0.087; N -2.447 -2.735 -1.926; N -0.462 0.689 3.872; N 2.917 1.937 -2.042; N -0.270 -2.006 -1.149; N -2.035 -0.637 -0.830; N 0.061 -0.785 2.021; N -0.574 1.329 1.559; N 2.144 0.320 -0.442; N 0.582 1.417 -1.646; C 1.216 -3.970 -1.080; C 1.522 -2.199 -2.830; C -3.687 -0.221 0.952; C -3.941 0.850 -1.305; C 1.298 -2.721 2.911; C -1.068 -2.975 2.117; C 0.547 3.493 1.181; C -1.951 3.367 1.405; C 3.258 0.618 1.737; C 4.044 -1.141 0.129; C -0.713 0.945 -3.689; C -0.782 3.218 -2.628; C -2.331 -4.167 -1.698; C -3.274 -2.363 -3.069; C 0.485 0.197 4.862; C -1.717 1.189 4.422; C 3.992 1.236 -2.735; C 2.811 3.354 -2.356; C -3.723 -4.778 -1.509; C -4.678 -2.967 -2.977; C 0.803 1.303 5.872; C -1.485 2.278 5.473; C 5.351 1.901 -2.501; C 4.134 4.057 -2.041; C -4.605 -4.477 -2.724; C -0.484 1.806 6.532; C 5.282 3.399 -2.811; C 0.498 -2.945 -1.965; C -3.448 -0.393 -0.554; C -0.062 -2.026 2.783; C -0.618 2.758 1.858; C 3.425 0.256 0.256; C 0.090 1.986 -2.898; C -1.586 -1.805 -1.321; C -0.335 0.403 2.503; C 1.888 1.230 -1.398; H 1.913 -3.453 -0.401; H 1.797 -4.679 -1.691; H 0.508 -4.544 -0.463; H 1.020 -1.544 -3.556; H 2.153 -2.911 -3.387; H 2.166 -1.574 -2.193; H -3.458 -1.151 1.493; H -4.739 0.044 1.153; H -3.036 0.574 1.347; H -3.383 1.739 -0.971; H -5.012 1.026 -1.111; H -3.799 0.754 -2.393; H 1.687 -2.964 1.909; H 1.208 -3.661 3.480; H 2.038 -2.081 3.415; H -2.074 -2.531 2.098; H -1.121 -3.931 2.664; H -0.762 -3.173 1.079; H 1.512 3.139 1.571; H 0.479 4.579 1.359; H 0.526 3.307 0.097; H -2.067 3.250 0.316; H -1.989 4.443 1.640; H -2.810 2.878 1.889; H 2.911 1.655 1.850; H 2.513 -0.046 2.201; H 4.215 0.513 2.275; H 5.019 -1.186 0.642; H 3.381 -1.890 0.591; H 4.194 -1.430 -0.922; H -0.072 0.107 -3.997; H -1.150 1.397 -4.595; H -1.524 0.543 -3.063; H -1.649 2.932 -2.012; H -1.158 3.648 -3.570; H -0.228 4.001 -2.088; H -1.705 -4.329 -0.809; H -1.839 -4.680 -2.555; H -2.789 -2.730 -4.003; H -3.311 -1.268 -3.137; H 1.394 -0.134 4.340; H 0.078 -0.678 5.419; H -2.267 0.344 4.899; H -2.344 1.552 3.597; H 3.779 1.235 -3.829; H 3.996 0.187 -2.409; H 1.987 3.781 -1.768; H 2.577 3.518 -3.433; H -3.626 -5.866 -1.358; H -4.180 -4.355 -0.596; H -5.229 -2.753 -3.908; H -5.231 -2.483 -2.152; H 1.309 2.134 5.349; H 1.503 0.912 6.630; H -2.448 2.546 5.938; H -1.096 3.185 4.978; H 6.111 1.406 -3.128; H 5.651 1.757 -1.448; H 4.324 3.996 -0.954; H 4.050 5.125 -2.304; H -5.615 -4.895 -2.588; H -4.172 -4.974 -3.613; H -0.267 2.616 7.247; H -0.934 0.980 7.116; H 5.113 3.540 -3.896; H 6.242 3.887 -2.575; H -0.178 -3.484 -2.653; H -4.042 -1.263 -0.885; H -0.445 -1.808 3.796; H -0.513 2.908 2.947; H 4.120 0.992 -0.187; H 0.942 2.290 -3.534"}}}, "run_times": ["r²SCAN single point on a molecule, to choose its spin, in VASP (118 atoms): 165 s on 32 vCPUs (AMD EPYC).", "rev-vdW-DF2 relaxation of a crystal and its cell in VASP (236 atoms): 2,375 s on 32 vCPUs (AMD EPYC).", "single points on a crystal, up to r²SCAN+rVV10, in VASP (236 atoms): 897 s on 32 vCPUs (AMD EPYC).", "single points on a crystal, up to PBE0, in VASP (236 atoms): 6,571 s on 32 vCPUs (Intel Xeon).", "rev-vdW-DF2 single point on a molecule in its crystal's shape, in VASP (118 atoms): 334 s on 32 vCPUs (Intel Xeon).", "a search of a molecule's shapes, with the learned potential OrbMol-v2 (118 atoms): 1,235 s on 8 vCPUs (AMD EPYC).", "rev-vdW-DF2 relaxation of a molecule in VASP, 2 runs (118 atoms): 2,049 to 11,919 s each on 32 vCPUs (AMD EPYC, Intel Xeon).", "single points on a molecule, up to r²SCAN+rVV10, in VASP (118 atoms): 2,296 s on 32 vCPUs (Intel Xeon).", "single points on a molecule, up to PBE0, in VASP (118 atoms): 3,590 s on 32 vCPUs (Intel Xeon)."]}